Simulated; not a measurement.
{"formula": "CuCr4TiSe8", "space_group": "F-43m", "property": "magnetocrystalline anisotropy and orbital moments", "method": {"name": "r²SCAN with spin–orbit coupling, by second variation with a local stand-in for r²SCAN's exchange–correlation kernel in the spins' response", "program": "dft", "known_error": "We haven't tested its orbital moments against measurements."}, "notes": ["Orbital moments are means over a site's atoms, within atomic spheres, in second variation, and positive where parallel to the atom's spin.", "The finest k-mesh has 125 points, with 163 empty bands and a smearing of 0.1 eV.", "An element's sites are numbered as they come in the structure.", "The remaining notes are on the crystal's structure and ground state.", "Without a U, r²SCAN can turn an insulating sulfide or selenide with moments into a metal, as r²SCAN did GaV₄S₈ in our tests, though most such metals had no gap in HSE06 either.", "r²SCAN can give a metal moments that are too large, or that the real one lacks, and can choose the wrong order."], "caution": "The crystal's structure or ground state is in some doubt; see the notes after the results.", "values": {"anisotropy_constant_MJ_per_m3": null, "spin_magnetisation_T": 0.52, "orbital_moments_μB": {"spins along a": {"Cu": 0.008, "Cr": -0.005, "Ti": -0.025, "Se1": 0.003, "Se2": 0.005}}}, "structure": {"cell": {"a": 10.553}, "sites": [["Cu", "4a", 0, 0, 0], ["Cr", "16e", 0.6283, 0.6283, 0.6283], ["Ti", "4c", 0.25, 0.25, 0.25], ["Se", "16e", 0.384, 0.384, 0.384], ["Se", "16e", 0.867, 0.867, 0.867]], "relaxed_in": "r²SCAN", "starting_structure": "a calculated one from the Open Quantum Materials Database"}, "ground_state": {"method": "r²SCAN", "program": "dft", "energy_above_hull_meV_per_atom": 33, "magnetic_order": "ferromagnetic"}, "notes_on_the_results": {"notes": ["Spin–orbit coupling is added to the collinear state by second variation. In r²SCAN the spin moments within atomic spheres are Cu −0.11, Cr 2.99, Ti 0.89, Se1 −0.11, Se2 −0.14 μB.", "The crystal and its order are cubic, so to second order in the coupling no direction is favoured. The fourth-order constant that is left isn't calculated. In a metal it is usually some hundredths of a MJ/m³, but can be much more where an atom has a large orbital moment.", "The remaining notes are on the crystal's structure and ground state.", "The Ti ions lie on a symmetry axis and, by a rough count from the net moment, may have their d level partly filled, and no run started from a Jahn–Teller distortion that alternates from ion to ion. So r²SCAN could have missed a gap that needs such a distortion, or an order of the orbitals or charges.", "The ground state's Fermi level lies about 0.3 eV above a gap of about 0.4 eV, with 1 electron between them for every 14 atoms."]}, "run_times": {"this_property": ["r²SCAN single point with force-theorem magnetic anisotropy (14 atoms, 5×5×5 k-mesh, spin-polarised): 88 s on 4 vCPUs (AMD EPYC)."]}}